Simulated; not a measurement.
{"formula": "CaMgPt2Ge2", "space_group": "P-3m1", "property": "orbital make-up of the electronic states", "method": {"name": "r²SCAN, with Löwdin's projections of the states", "program": "our DFT code", "known_error": "In our tests on 61 crystals, our DFT code and VASP agreed within 0.05 eV on a centre and 1 point on a share nine times in ten, but another choice of orbitals often changes a share by 10 to 60% of itself, and typically moves a centre by 0.1 eV, or by 0.3 for an early metal's d and 0.7 for a metal's p."}, "notes": ["Our DFT code projects the states on free atoms' orbitals, made orthogonal by Löwdin's method, and our own script averages over energy, so counts and shares are approximate.", "A shell's centre is the mean energy of the middle 80% of its filled states, over all its element's atoms, and its marks are the means around their 10% and 90% points. Its count includes its share of the bonds, so a formally empty shell has one too.", "Energies are from the Fermi level, and states are counted down to −12 eV, or −17 for Ge 4s and Ge 4p. A shell may have gaps between its marks, so its centre is a mean and needn't be a level. Weight in a distant band can pull a mark far out, and the centre too.", "Densities of states are of both spins, and are converged to about 5%, except beside narrow peaks and in dips. Those at the Fermi level are averaged over about 0.1 eV, so beside a steep edge they take in its tail.", "The rest of the states lies in shells that aren't named, such as most elements' outer s, or in no orbital, as between the atoms. Most metals' empty p shells aren't projected on, so their neighbours' counts and shares take in part of that weight.", "The empty d shell of Ca is projected on for the shares, and not for the counts.", "The d shell of Ca is wide enough to take in part of the neighbours' states, so its weight at the Fermi level can be too high.", "These states are calculated without spin–orbit coupling, which would split Pt 5d."], "structure": {"cell": {"a": 4.312, "c": 7.014}, "sites": [["Ca", "1a", 0, 0, 0], ["Mg", "1b", 0, 0, 0.5], ["Pt", "2d", "1/3", "2/3", 0.306], ["Ge", "2d", "1/3", "2/3", 0.7097]], "relaxed_in": "r²SCAN", "starting_structure": "a calculated one from the Alexandria database"}, "values": {"filled_shells": {"Pt 5d": {"electrons_per_atom": 9.2, "centre_eV": -3.66, "lower_mark_eV": -5.4, "upper_mark_eV": -2.0}, "Ge 4s": {"electrons_per_atom": 1.6, "centre_eV": -9.07, "lower_mark_eV": -10.7, "upper_mark_eV": -2.8}, "Ge 4p": {"electrons_per_atom": 3.3, "centre_eV": -3.52, "lower_mark_eV": -6.0, "upper_mark_eV": -0.5}}, "states_at_the_fermi_level_per_eV_per_atom": 0.37, "mean_states_per_eV_per_atom_in_ranges_from_the_fermi_level": {"−1.5 to 0 eV": 0.41, "−0.3 to 0 eV": 0.4, "0 to 0.3 eV": 0.33, "0 to 1.5 eV": 0.3}, "shares_at_the_fermi_level_percent": {"Ge 4p": 50, "Pt 5d": 23, "Ca 3d": 12, "Ge 4s": 3, "the rest": 13}, "states_at_the_fermi_level_per_eV_per_atom_of_its_element": {"Ca 3d": 0.26, "Pt 5d": 0.25, "Ge 4s": 0.033, "Ge 4p": 0.55}}, "ground_state": {"method": "r²SCAN", "program": "our DFT code", "energy_above_hull_meV_per_atom": 0, "magnetic_order": "none"}, "notes_on_the_results": {"notes": ["Within 1.5 eV of the Fermi level the density of states, per eV and atom and averaged over about 0.1 eV, is highest (0.47) at −1.45 eV. Within 1.5 eV of the Fermi level it is lowest (0.27) at +1.05 eV."]}, "run_times": {"this_property": ["Our DFT code, r²SCAN single point with density of states, 2 runs (6 atoms, 500 k-points, 3,240-point k-mesh for the density of states): 8 to 13 s each on 16 vCPUs (AMD EPYC).", "Of these, the runs added for the analysis of the shells (methods run: r²SCAN) used 3.5 vCPU-minutes.", "Of these, the runs added for the analysis of the Fermi level (methods run: r²SCAN) used 2.1 vCPU-minutes.", "A calculation may also rest on runs that weren't added for it."]}}